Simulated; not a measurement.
{"formula": "TmNiGa2", "space_group": "Cmcm", "property": "surface energy and work function", "of": {"face": "(0 0 1)", "termination": "Ga, with TmNi at 1.29 Å beneath it as cut"}, "method": {"name": "r²SCAN on a slab", "program": "our DFT code", "known_error": "In our r²SCAN tests, work functions were 0.2 eV too low on average and up to 0.7 (37 faces of 16 crystals), and five elements' mean surface energies within 21% of measurement; compounds' are untested."}, "notes": ["The slab has no spin, so any moment that Ni would take up at the face is left out.", "The surface stress is rough: in our test on one face of a metal, it went from 0.8 to 1.9 N/m with the mesh and the thickness.", "The slab is bare and stoichiometric. A learned potential (PET-OMat) chose its cut and starting positions, from which r²SCAN relaxed it. A reconstruction may have been missed, and no other thickness was tried.", "The remaining notes are on the crystal's structure and ground state.", "Tm is calculated as trivalent, with its 4f electrons held in the core, so their moment and levels are left out. Its PAW file is pslibrary's, regenerated with an added f projector that was set by agreement with VASP."], "caution": "The crystal's structure or ground state is in some doubt; see the notes after the results.", "structure": {"cell": {"a": 4.073, "b": 9.854, "c": 6.556}, "sites": [["Tm", "4c", 0, 0.0734, 0.25], ["Ni", "4c", 0, 0.7908, 0.25], ["Ga", "8f", 0, 0.3575, 0.0536]], "relaxed_in": "r²SCAN", "starting_structure": "a calculated one from the Materials Project", "slab": {"atoms": 16, "thickness_A": 13.1, "surface_cell": {"a": 4.07, "b": 5.33, "gamma": 67.5}}}, "values": {"surface_energy_J_per_m2": 1.72, "work_function_eV": 4.31, "tensile_surface_stress_averaged_over_directions_N_per_m": 1.6, "outer_atoms_move_out_from_slab_middle_A": {"Ga": -0.12}}, "ground_state": {"method": "r²SCAN", "program": "our DFT code", "energy_above_hull_meV_per_atom": 0, "magnetic_order_without_4f_moments": "none"}, "notes_on_the_results": {"notes": ["The cut breaks 19.9 Tm–Ga (2.93 Å), 15.0 Ga–Ga (2.90 to 3.02 Å), 10.0 Ni–Ga (2.47 Å) and 5.0 Tm–Tm (3.58 Å) bonds per nm², for the two new faces together.", "The remaining notes are on the crystal's structure and ground state.", "Learned potentials relaxed some other structures of this formula and put them higher, and DFT didn't calculate them, so one may still be lower."]}, "run_times": {"this_property": ["The learned potential PET-OMat, first guess at the structure, which DFT may not use (8 atoms): 9 s on 4 vCPUs (AMD EPYC).", "The learned potential PET-OMat, screening and relaxations of candidate slabs, 3 runs (at most 112 atoms): from 33 s (1 face) to 2.5 min (13 faces) on 16 vCPUs, summing to 3.7 min.", "Our DFT code, r²SCAN relaxation in a fixed cell, 3 runs (cell with vacuum, 5 steps): from 23 s (16 atoms, 81 k-points) to 45 s (24 atoms, 45 k-points) on 16 vCPUs (AMD EPYC), summing to 99 s.", "Our DFT code, r²SCAN single point, 6 runs: from 15 s (8 atoms, 1,764 k-points) to 64 s (24 atoms, 98 k-points, cell with vacuum) on 16 vCPUs, summing to 3.6 min.", "Together these used 2.4 vCPU-hours.", "These runs were for 3 cuts of its faces together."]}}